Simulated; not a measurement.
{"formula": "C22H20N4O6", "space_group": "P-1", "property": "band gap", "method": {"name": "HSE06, without phonons or spin–orbit coupling, but for the values that name the coupling", "program": "dft", "known_error": ""}, "notes": ["Coordinates of k are in the reciprocal axes of the conventional cell."], "values": {"band_gap_eV": 3.3, "gap_type": "indirect", "valence_top_at": "zone-boundary point k = (0, 0.5, −0.5)", "conduction_bottom_at": "zone-boundary point k = (0.5, 0, 0)", "least_direct_gap_eV": 3.42, "least_direct_gap_at": "zone-boundary point k = (0.5, 0, 0)", "band_gap_with_spin_orbit_eV": 3.3}, "structure": {"cell": {"a": 5.176, "b": 7.214, "c": 13.807, "alpha": 91.84, "beta": 81.13, "gamma": 74.37}, "sites": [["C", "2i", 0.0203, 0.4775, 0.0457], ["C", "2i", 0.0575, 0.4359, 0.1283], ["C", "2i", 0.0664, 0.8777, 0.2559], ["C", "2i", 0.0759, 0.8084, 0.3574], ["C", "2i", 0.0899, 0.3855, 0.2245], ["C", "2i", 0.0974, 0.6212, 0.6059], ["C", "2i", 0.1318, 0.5584, 0.6979], ["C", "2i", 0.3401, 0.2745, 0.2453], ["C", "2i", 0.3394, 0.8099, 0.1884], ["C", "2i", 0.3532, 0.2181, 0.3397], ["C", "2i", 0.469, 0.0444, 0.952], ["H", "2i", -0.0072, 0.0354, 0.2623], ["H", "2i", 0.0874, 0.172, 0.7751], ["H", "2i", 0.1475, 0.1796, 0.515], ["H", "2i", 0.1556, 0.9153, 0.0648], ["H", "2i", 0.2639, 0.5839, 0.5441], ["H", "2i", 0.3288, 0.4686, 0.7078], ["H", "2i", 0.4019, 0.6523, 0.1761], ["H", "2i", 0.4963, 0.8508, 0.2214], ["H", "2i", 0.4605, 0.8729, 0.6413], ["H", "2i", 0.5184, 0.2291, 0.1884], ["O", "2i", 0.1567, 0.1201, 0.5825], ["O", "2i", 0.2517, 0.0534, 0.9235], ["O", "2i", 0.2765, 0.6969, 0.3801], ["N", "2i", 0.1385, 0.2667, 0.4124], ["N", "2i", 0.3274, 0.8956, 0.0952]], "relaxed_in": "r²SCAN+rVV10", "starting_structure": "a measured one from the Crystallography Open Database"}, "ground_state": {"method": "r²SCAN+rVV10", "program": "dft", "energy_above_hull_meV_per_atom": 252, "band_gap_eV": 2.52, "magnetic_order": "none"}, "notes_on_the_results": {"notes": ["Spin–orbit coupling doesn't change the gap in r²SCAN on this structure, and so is taken not to change HSE06's.", "The remaining notes are on the crystal's structure and ground state.", "Its volume ends 9% smaller and its cell's b ends 7% shorter than in the measured structure from which it began. The calculation leaves out thermal and zero-point expansion."]}, "run_times": {"this_property": ["HSE06 single point with band energies (52 atoms, 24 k-points, bands at 5 k-points): 52 s on 32 vCPUs (Intel Xeon).", "r²SCAN single point, 2 runs (52 atoms): 14 s (24 k-points) and 21 s (84 k-points) on 16 vCPUs (Intel Xeon).", "r²SCAN single point with band energies, 2 runs (52 atoms, 24 k-points): 10 s (bands at 22 k-points) and 21 s (bands at 70 k-points) on 16 vCPUs (Intel Xeon).", "r²SCAN+SOC single point with band energies (52 atoms, 24 k-points, with a search for the band edges over many further k-points): 31 s on 16 vCPUs (Intel Xeon).", "Together these used 54 vCPU-minutes.", "Of these, the runs added for a study of the band edges with spin–orbit coupling (methods run: r²SCAN, r²SCAN+SOC) used 26 vCPU-minutes.", "A calculation may also rest on runs that weren't added for it."]}}